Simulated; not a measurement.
{"formula": "RuSi", "space_group": "P2_13", "property": "a dopant's or impurity's charge states, levels and formation energy", "of": {"defect": "interstitial Pt"}, "series": ["Guests between the atoms in RuSi (P2_13)", "Pt between the atoms in different crystals"], "results": {"r²SCAN": {"method": {"name": "r²SCAN supercell at one k-point, searched from several starting structures in PBEsol, corrected for its size, and set against HSE06's band edges, with the energies of the states that are stable or nearly so from a larger supercell of 160 atoms at four k-points", "program": "VASP 6.6.1 for the supercells and the alignment of the band edges, and our DFT code for the host's permittivities, gap in HSE06 and competing phases, with our own scripts for the search, the relaxations and the size correction", "known_error": "As it's run here, against 10 measured levels of interstitials (all in Si or Ge), this method was 0.08 eV off on average, or 7% of the gap (18% at worst), where guessing mid-gap is 27% off. Any that it didn't find in the gap (2) count as at its edge. That passed our mark. As it's run here, against 33 measured levels of 4d and 5d metals on a site (21 in Si or Ge), this method was 0.18 eV off on average, or 14% of the gap (35% at worst), and mostly too high, where guessing mid-gap is 26% off. Any that it didn't find in the gap (5) count as at its edge. That passed our mark. For impurities of all sorts it missed our pass mark in Ge, since it lacked over a fifth of the levels and it often mistook the change from one guest to another: 29 levels were 24% of the gap off on average, and mostly too high. The tests of the method as it's run here weren't blind: the calculation, and our rules for which values count, were refined after results on those cases had been seen, though nothing was fitted to them. Formation energies were checked only for 8 interstitial 3d metals in Si, and were 0.43 eV (16%) from measured ones on average, and mostly too low.", "formation_energies": "They are VASP's, all lowered by 0.13 eV, which is our DFT code's difference from it on single points at a charge of 0, each with its own elements. That is because VASP's PAW files here are lighter."}, "values": {"host_band_gap_in_HSE06_eV": 0.74, "stable_charges": [1, 0, -1, -2], "transition_levels": [{"charges": "+1/0", "above_valence_band_eV": 0.33, "below_conduction_band_eV": 0.41}, {"charges": "0/-1", "above_valence_band_eV": 0.47, "below_conduction_band_eV": 0.28}, {"charges": "-1/-2", "above_valence_band_eV": 0.56, "below_conduction_band_eV": 0.18}], "formation_energy_with_fermi_level_at_valence_band_top_eV": {"+4": 5.7, "+3": 5.57, "+2": 5.49, "+1": 5.42, "0": 5.74, "-1": 6.21, "-2": 6.77}, "formation_energy_with_fermi_level_in_mid_gap_eV": 5.74, "growth_for_these_energies": {"favours_the_defect": "most", "chemical_potentials_from_elements_at_0_K_eV": {"Pt": -0.54}, "in_equilibrium_with": ["elemental Ru", "solid RuPt₁₅Si₈ (structure from our own calculations)"]}, "unpaired_electrons": {"+1": 1, "0": null, "-1": 1, "-2": 0}, "capture_of_a_carrier": {"check_of_the_relaxation_energy": {"method": "r²SCAN in VASP, on its own structures, corrected for each cell's size", "in_the_first_supercell_at_one_k_point_eV": 0.09, "in_160_atoms_with_four_k_points_eV": 0.08, "doubt": "With the atoms held in the first supercell, that method's carrier may be mixed with its band, so that value isn't settled."}, "charge_before": 1, "captures": "electron", "zero_phonon_line_eV": 0.41, "relaxation_energy_eV": null, "mean_phonon_energy_meV": null, "huang_rhys_factor": null, "classical_barrier_to_nonradiative_capture_eV": null, "emission_peak_if_radiative_eV": null, "emission_width_at_300_K_eV": null}}, "bader_charges": {"method": "Bader's partition of r²SCAN's density in our DFT code, on VASP's structures and spins, in units of e. They are usually much smaller than formal charges.", "by_the_cell's_charge": {"+1": {"guest": -2.17, "nearest_neighbours": [{"element": "Ru", "count": 3, "mean_charge": -0.73, "in_the_perfect_crystal": -0.77}, {"element": "Si", "count": 3, "mean_charge": 1.3, "in_the_perfect_crystal": 0.77}]}, "0": {"guest": -2.24, "nearest_neighbours": [{"element": "Ru", "count": 2, "mean_charge": -0.82, "in_the_perfect_crystal": -0.77}, {"element": "Si", "count": 3, "mean_charge": 1.29, "in_the_perfect_crystal": 0.77}]}, "−1": {"guest": -2.26, "nearest_neighbours": [{"element": "Ru", "count": 2, "mean_charge": -0.85, "in_the_perfect_crystal": -0.77}, {"element": "Si", "count": 3, "mean_charge": 1.28, "in_the_perfect_crystal": 0.77}]}, "−2": {"guest": -2.33, "nearest_neighbours": [{"element": "Ru", "count": 2, "mean_charge": -0.89, "in_the_perfect_crystal": -0.77}, {"element": "Si", "count": 3, "mean_charge": 1.29, "in_the_perfect_crystal": 0.77}]}}}, "second_code": {"method": "Our DFT code repeated the stable states in r²SCAN as single points on VASP's structures and spins, with its own PAW files and its own energies of the elements. It then searched each for a lower electronic state, with the spin free and the atoms held. The structures, the band edges, any change in a larger supercell and any hydrogen-like estimate are taken from the first calculation, so those aren't checked.", "levels_above_valence_band": {"(+1/0)": {"VASP_eV": 0.33, "dft_eV": 0.33, "difference_as_percent_of_the_gap": -0.1}, "(0/−1)": {"VASP_eV": 0.47, "dft_eV": 0.45, "difference_as_percent_of_the_gap": -2.7}, "(−1/−2)": {"VASP_eV": 0.56, "dft_eV": 0.53, "difference_as_percent_of_the_gap": -4.7}}, "formation_energy_from_the_elements_in_mid_gap": {"VASP_eV": 5.34, "dft_eV": 5.21, "difference_as_percent": -2.4}, "search_by_charge": {"+1": "It found no state more than 0.05 eV lower.", "0": "It found no state more than 0.05 eV lower.", "−1": "It found no state more than 0.05 eV lower.", "−2": "It found no state more than 0.05 eV lower."}}}, "HSE06": {"method": {"name": "HSE06 supercell at one k-point, with the atoms relaxed from where r²SCAN left them after a search in PBEsol, and corrected for its size, with r²SCAN's changes of energy in a larger supercell of 160 atoms at four k-points", "program": "Our DFT code, after the semilocal runs in VASP 6.6.1, with our own scripts for the search, the relaxations and the size correction", "known_error": "As it's run here, against 9 measured levels of interstitials (all in Si or Ge), this method was 0.13 eV off on average, or 12% of the gap (28% at worst), where guessing mid-gap is 26% off. Any that it didn't find in the gap (2) count as at its edge. That missed our pass mark, since it lacked over a fifth of the levels. It gave no value for 1 more. As it's run here, against 33 measured levels of 4d and 5d metals on a site (21 in Si or Ge), this method was 0.12 eV off on average, or 10% of the gap (32% at worst), and mostly too high, where guessing mid-gap is 26% off. Any that it didn't find in the gap (6) count as at its edge. That passed our mark. For impurities of all sorts it missed our pass mark in Ge, since it lacked over a fifth of the levels and it often mistook the change from one guest to another: 30 levels were 24% of the gap off on average, and mostly too high. The tests of the method as it's run here weren't blind: the calculation, and our rules for which values count, were refined after results on those cases had been seen, though nothing was fitted to them."}, "values": {"host_band_gap_eV": 0.74, "stable_charges": [1, 0, -1, -2], "further_charges_may_be_stable": true, "transition_levels": [{"charges": "+1/0", "above_valence_band_eV": 0.14, "below_conduction_band_eV": 0.6}, {"charges": "0/-1", "above_valence_band_eV": 0.35, "below_conduction_band_eV": 0.39}, {"charges": "-1/-2", "above_valence_band_eV": 0.47, "below_conduction_band_eV": 0.27}], "capture_of_a_carrier": {"check_of_the_relaxation_energy": {"method": "r²SCAN in VASP, on its own structures, corrected for each cell's size", "in_the_first_supercell_at_one_k_point_eV": 0.04, "in_160_atoms_with_four_k_points_eV": 0.04}, "charge_before": 0, "captures": "electron", "zero_phonon_line_eV": 0.39, "relaxation_energy_eV": 0.08, "mean_phonon_energy_meV": null, "huang_rhys_factor": null, "classical_barrier_to_nonradiative_capture_eV": null, "emission_peak_if_radiative_eV": 0.31, "emission_width_at_300_K_eV": 0.15}}}, "DD-RSH-CAM": {"method": {"name": "DD-RSH-CAM supercell at one k-point, with the atoms relaxed from where r²SCAN left them after a search in PBEsol, and corrected for its size, with r²SCAN's changes of energy in a larger supercell of 160 atoms at four k-points", "program": "Our DFT code, after the semilocal runs in VASP 6.6.1, with our own scripts for the search, the relaxations and the size correction", "known_error": "As it's run here, against 9 measured levels of interstitials (all in Si or Ge), this method was 0.23 eV off on average, or 20% of the gap (54% at worst), and mostly too high, where guessing mid-gap is 26% off. Any that it didn't find in the gap (2) count as at its edge. That missed our pass mark, since it lacked over a fifth of the levels. It gave no value for 1 more. As it's run here, against 31 measured levels of 4d and 5d metals on a site (21 in Si or Ge), this method was 0.17 eV off on average, or 13% of the gap (32% at worst), and mostly too high, where guessing mid-gap is 25% off. Any that it didn't find in the gap (6) count as at its edge. That passed our mark. It gave no value for 2 more. For impurities of all sorts it missed our pass mark in Ge, since it lacked over a fifth of the levels and it often mistook the change from one guest to another: 30 levels were 23% of the gap off on average, and mostly too high. The tests of the method as it's run here weren't blind: the calculation, and our rules for which values count, were refined after results on those cases had been seen, though nothing was fitted to them."}, "values": {"host_band_gap_eV": 0.47, "stable_charges": [1, 0, -1, -2], "transition_levels": [{"charges": "+1/0", "above_valence_band_eV": 0.03, "below_conduction_band_eV": 0.44}, {"charges": "0/-1", "above_valence_band_eV": 0.18, "below_conduction_band_eV": 0.28}, {"charges": "-1/-2", "above_valence_band_eV": 0.29, "below_conduction_band_eV": 0.18}], "capture_of_a_carrier": {"check_of_the_relaxation_energy": {"method": "r²SCAN in VASP, on its own structures, corrected for each cell's size", "in_the_first_supercell_at_one_k_point_eV": 0.04, "in_160_atoms_with_four_k_points_eV": 0.04}, "charge_before": 0, "captures": "electron", "zero_phonon_line_eV": 0.28, "relaxation_energy_eV": null, "mean_phonon_energy_meV": null, "huang_rhys_factor": null, "classical_barrier_to_nonradiative_capture_eV": null, "emission_peak_if_radiative_eV": null, "emission_width_at_300_K_eV": null}}}}, "agreement": "The functionals r²SCAN, HSE06 and DD-RSH-CAM agree that this defect can turn positive (a donor level) or negative (an acceptor level), and that it is stable at a charge of +1, 0, −1 and −2. A level counts here however deep it is, and needn't dope the crystal. Further charges may be stable in HSE06. Of the levels that can be compared, (+1/0) differs most: r²SCAN, HSE06 and DD-RSH-CAM put it 45%, 19% and 6% of the way up their gaps, and differ by 39% of the gap. These results aren't independent: the hybrids start from r²SCAN's structures and spins, or from each other's, and try no other charge, and r²SCAN takes HSE06's band edges.", "formation_energy_from_the_elements_in_mid_gap": {"about": "The guest comes from its element at 0 K, and any atom that it replaces returns to its own, so no compound limits their chemical potentials. The Fermi level is in the middle of HSE06's gap, and each method has its own lowest charge there. The elements have r²SCAN's structures and magnetic orders in each method, but for weak moments and moves worth under 0.05 eV, and any change that r²SCAN found in a larger supercell is added in each. Unless it's noted otherwise, the r²SCAN and rev-vdW-DF2 values are VASP's, shifted by our DFT code's difference from it on single points in r²SCAN. The HSE06 value comes from the same code and supercells as its levels, with no dispersion forces. The rev-vdW-DF2 value comes from single points in VASP on r²SCAN's structures and spins, at each charge within 0.5 eV of the lowest in r²SCAN. HSE06's and rev-vdW-DF2's formation energies haven't been checked against measurements. The charge in mid-gap is 0 in r²SCAN, −1 in HSE06, 0 in rev-vdW-DF2. HSE06's value rests on elemental Pt, and a hybrid is poorly suited to a metal with partly filled d bands.", "r²SCAN": {"program": "VASP, shifted towards our DFT code", "charge": 0, "energy_eV": 5.21}, "HSE06": {"program": "our DFT code", "charge": -1, "energy_eV": 5.26, "by_charge_with_fermi_level_at_valence_band_top_eV": {"+1": 5.14, "0": 5.27, "−1": 5.63, "−2": 6.1}}, "rev-vdW-DF2": {"program": "VASP, shifted towards our DFT code", "charge": 0, "energy_eV": 5.29}, "agreement": {"on_the_sign": "they agree", "spread_eV": 0.08, "spread_as_percent_of_the_mean_size": 2}}, "explaining_quantities": {"about": "These are for the first supercell, and the charges that came out stable, except those whose energy is only an estimate. Each functional relaxes from the last one's structure, and stops once it's predicted to gain under 8 meV more (16 in r²SCAN, after its first step), so distances may be a few hundredths of an Å off its own minimum, or still the last one's. One k-point can split bonds that should be equal, by as much as 6% for a soft centre in a narrow gap, and so a splitting of that size doesn't show a real distortion. A guest's move off its site may be false too. Orbitals are Kohn–Sham ones at the supercell's one k-point, which misses the band edges, and count from that functional's own valence-band top with no correction for the cell's charge, so they aren't transition levels. The nearest atoms needn't all be bonded.", "host_band_edges_on_r²SCAN's_structure_with_the_mean_potentials_aligned": {"r²SCAN": {"valence_band_top_eV": 0.0, "conduction_band_bottom_eV": 0.29}, "HSE06": {"valence_band_top_eV": -0.31, "conduction_band_bottom_eV": 0.43}}, "host_static_permittivity_in_r²SCAN_principal_values": [49.6, 49.6, 49.6], "r²SCAN": {"moments_and_shares": "within VASP's atomic spheres", "by_charge": {"+1": {"nearest_atoms_Å": {"Si": [2.17, 2.18, 2.19], "Ru": [2.45, 2.61, 2.62, 2.71]}, "largest_move_of_a_host_atom_Å": 0.81, "the_cell's_moment_μB": 1, "moment_on_the_guest_μB": 0.03, "highest_filled_orbital": {"eV": 0.01, "percent_on_the_guest": 3}, "lowest_empty_orbital": {"eV": 0.11, "percent_on_the_guest": 2}}, "0": {"is_settled": false, "nearest_atoms_Å": {"Si": [2.18, 2.18, 2.18], "Ru": [2.43, 2.63, 2.68, 2.68]}, "largest_move_of_a_host_atom_Å": 0.6, "the_cell's_moment_μB": 0, "highest_filled_orbital": {"eV": 0.03, "percent_on_the_guest": 2}, "lowest_empty_orbital": {"eV": 0.14, "percent_on_the_guest": 1}}, "-1": {"nearest_atoms_Å": {"Si": [2.18, 2.18, 2.18], "Ru": [2.43, 2.65, 2.69, 2.69]}, "largest_move_of_a_host_atom_Å": 0.6, "the_cell's_moment_μB": 1, "moment_on_the_guest_μB": 0.0, "highest_filled_orbital": {"eV": 0.06, "percent_on_the_guest": 1}, "lowest_empty_orbital": {"eV": 0.19, "percent_on_the_guest": 1}}, "-2": {"nearest_atoms_Å": {"Si": [2.17, 2.17, 2.17], "Ru": [2.45, 2.65, 2.67, 2.67]}, "largest_move_of_a_host_atom_Å": 0.55, "the_cell's_moment_μB": 0, "highest_filled_orbital": {"eV": 0.09, "percent_on_the_guest": 1}, "lowest_empty_orbital": {"eV": 0.3, "percent_on_the_guest": 1}}}}, "HSE06": {"moments_and_shares": "Hirshfeld's and Voronoi's, in our DFT code", "by_charge": {"+3": {"is_settled": false, "nearest_atoms_Å": {"Si": [2.18, 2.2, 2.22], "Ru": [2.41, 2.58, 2.61, 2.71, 2.71]}, "largest_move_of_a_host_atom_Å": 0.8, "the_cell's_moment_μB": 1, "moment_on_the_guest_μB": 0.08, "highest_filled_orbital": {"eV": -0.06, "percent_on_the_guest": 3}, "lowest_empty_orbital": {"eV": 0.34, "percent_on_the_guest": 5}}, "+1": {"nearest_atoms_Å": {"Si": [2.16, 2.18, 2.19], "Ru": [2.43, 2.61, 2.62]}, "largest_move_of_a_host_atom_Å": 0.76, "the_cell's_moment_μB": 1, "moment_on_the_guest_μB": 0.08, "highest_filled_orbital": {"eV": -0.05, "percent_on_the_guest": 3}, "lowest_empty_orbital": {"eV": 0.47, "percent_on_the_guest": 7}}, "0": {"nearest_atoms_Å": {"Si": [2.17, 2.17, 2.18], "Ru": [2.41, 2.65, 2.68, 2.68]}, "largest_move_of_a_host_atom_Å": 0.58, "the_cell's_moment_μB": 0, "highest_filled_orbital": {"eV": -0.05, "percent_on_the_guest": 3}, "lowest_empty_orbital": {"eV": 0.56, "percent_on_the_guest": 1}}, "-1": {"nearest_atoms_Å": {"Si": [2.17, 2.17, 2.18], "Ru": [2.43, 2.65, 2.69, 2.69]}, "largest_move_of_a_host_atom_Å": 0.58, "the_cell's_moment_μB": 1, "moment_on_the_guest_μB": -0.02, "highest_filled_orbital": {"eV": -0.01, "percent_on_the_guest": 4}, "lowest_empty_orbital": {"eV": 0.66, "percent_on_the_guest": 1}}, "-2": {"nearest_atoms_Å": {"Si": [2.16, 2.17, 2.17], "Ru": [2.46, 2.65, 2.68, 2.68]}, "largest_move_of_a_host_atom_Å": 0.55, "the_cell's_moment_μB": 0, "highest_filled_orbital": {"eV": 0.11, "percent_on_the_guest": 1}, "lowest_empty_orbital": {"eV": 0.72, "percent_on_the_guest": 1}}}}, "DD-RSH-CAM": {"moments_and_shares": "Hirshfeld's and Voronoi's, in our DFT code", "by_charge": {"+1": {"nearest_atoms_Å": {"Si": [2.17, 2.18, 2.2], "Ru": [2.46, 2.62, 2.62]}, "largest_move_of_a_host_atom_Å": 0.79, "the_cell's_moment_μB": 1, "moment_on_the_guest_μB": 0.03, "highest_filled_orbital": {"eV": -0.07, "percent_on_the_guest": 3}, "lowest_empty_orbital": {"eV": 0.2, "percent_on_the_guest": 2}}, "0": {"nearest_atoms_Å": {"Si": [2.17, 2.17, 2.19], "Ru": [2.41, 2.64, 2.69, 2.69]}, "largest_move_of_a_host_atom_Å": 0.6, "the_cell's_moment_μB": 0, "highest_filled_orbital": {"eV": -0.05, "percent_on_the_guest": 2}, "lowest_empty_orbital": {"eV": 0.3, "percent_on_the_guest": 1}}, "-1": {"nearest_atoms_Å": {"Si": [2.17, 2.18, 2.18], "Ru": [2.43, 2.65, 2.69, 2.7]}, "largest_move_of_a_host_atom_Å": 0.6, "the_cell's_moment_μB": 1, "moment_on_the_guest_μB": -0.01, "highest_filled_orbital": {"eV": -0.02, "percent_on_the_guest": 2}, "lowest_empty_orbital": {"eV": 0.37, "percent_on_the_guest": 1}}, "-2": {"nearest_atoms_Å": {"Si": [2.17, 2.17, 2.18], "Ru": [2.47, 2.66, 2.68, 2.68]}, "largest_move_of_a_host_atom_Å": 0.55, "the_cell's_moment_μB": 0, "highest_filled_orbital": {"eV": 0.03, "percent_on_the_guest": 1}, "lowest_empty_orbital": {"eV": 0.45, "percent_on_the_guest": 1}}}}}, "structure": {"host": {"relaxed_in": "r²SCAN", "relaxed_by": "our DFT code", "cell": {"a": 4.705}, "sites": [["Ru", "4a", 0.1206, 0.1206, 0.1206], ["Si", "4a", 0.4124, 0.4124, 0.4124]], "starting_structure": "a calculated one from the Materials Project"}, "defect_in_r²SCAN": {"supercell_vectors_Å": [[0.0, -4.705, -9.41], [-9.41, 0.0, 4.705], [-4.705, 9.41, 0.0]], "the_16_nearest_atoms_from_the_guest_by_charge_Å": {"+1": [["Si", -1.76, 0.17, -1.27], ["Si", 1.48, 1.59, -0.14], ["Si", 0.27, -1.34, 1.72], ["Ru", 1.56, -1.39, -1.28], ["Ru", -2.24, -0.22, 1.32], ["Ru", -1.1, 2.38, -0.04], ["Ru", 0.24, 1.16, 2.43], ["Ru", -1.01, -2.55, -0.08], ["Ru", 0.31, 1.18, -2.47], ["Ru", 2.6, -0.2, 1.23], ["Si", 0.41, -1.07, -3.36], ["Si", -1.98, 2.08, 2.22], ["Si", 1.22, -3.47, -0.2], ["Si", 3.62, -0.3, -0.96], ["Si", -3.53, 1.36, -0.04], ["Ru", -3.44, -1.31, -1.19]], "0, not settled": [["Si", 1.33, 1.72, 0.05], ["Si", -1.76, -0.02, -1.29], ["Si", 0.07, -1.36, 1.7], ["Ru", 1.4, -1.45, -1.35], ["Ru", -1.21, 2.34, -0.07], ["Ru", 0.2, 1.21, 2.39], ["Ru", -2.38, -0.19, 1.23], ["Ru", 0.16, 1.15, -2.51], ["Ru", -1.15, -2.55, -0.16], ["Ru", 2.53, -0.23, 1.19], ["Si", 0.28, -1.09, -3.42], ["Si", 3.46, -0.32, -1.03], ["Si", -2.11, 2.05, 2.18], ["Si", 1.07, -3.51, -0.26], ["Si", -3.65, 1.31, -0.16], ["Si", 0.21, 3.63, 1.38]], "-1": [["Si", 1.32, 1.73, 0.05], ["Si", -1.76, -0.02, -1.28], ["Si", 0.06, -1.35, 1.71], ["Ru", 1.4, -1.45, -1.35], ["Ru", -1.22, 2.35, -0.06], ["Ru", 0.19, 1.22, 2.39], ["Ru", -2.38, -0.17, 1.23], ["Ru", 0.17, 1.15, -2.53], ["Ru", 2.53, -0.22, 1.2], ["Ru", -1.16, -2.56, -0.16], ["Si", 0.28, -1.09, -3.42], ["Si", 3.46, -0.31, -1.02], ["Si", 1.06, -3.5, -0.26], ["Si", -2.12, 2.06, 2.18], ["Si", -3.65, 1.32, -0.16], ["Si", 0.21, 3.64, 1.38]], "-2": [["Si", -1.73, -0.12, -1.31], ["Si", 1.34, 1.71, -0.07], ["Si", 0.11, -1.34, 1.7], ["Ru", 1.42, -1.44, -1.38], ["Ru", -1.2, 2.36, -0.06], ["Ru", 0.17, 1.22, 2.37], ["Ru", -2.37, -0.15, 1.22], ["Ru", 0.23, 1.13, -2.53], ["Ru", -1.13, -2.55, -0.2], ["Ru", 2.53, -0.22, 1.17], ["Si", 0.31, -1.09, -3.45], ["Si", 3.47, -0.32, -1.04], ["Si", 1.08, -3.49, -0.28], ["Si", -2.12, 2.08, 2.16], ["Si", -3.63, 1.32, -0.18], ["Si", 0.24, 3.64, 1.35]]}}}, "notes": {"on all the methods": ["Charges from +4 to −2 were calculated, in a supercell of 72 atoms whose images lie 10.5 Å apart. There, at one mean-value k-point, away from Γ, VASP relaxed 212 defect structures with PBEsol, and then, with r²SCAN, the best at each charge that the defect held. A relaxation stops, often at its first step in the second functional, once it is predicted to gain under 4 meV more in the first or 8 meV in the second (16 after its first step), and that gain is counted. One that runs out of steps may have up to 50 meV left. The size correction (after Kumagai and Oba) uses a static permittivity of 50. Across a direct gap of only 0.43 eV that permittivity may be too large, and so the correction too small. Of the structures in PBEsol, 156 began from random places, at charges of +4, +3, +2, +1, 0, −1 and −2, and 63 of these came to no usable end. An earlier best structure at each such charge was also relaxed further in PBEsol, towards a tolerance of 0.2 meV. Where PBEsol left other forms near the best there, the lowest few were relaxed in r²SCAN too. Last, six in PBEsol began from the best structure of a nearby charge. That stage, with its finds carried to nearby charges, lowered the first supercell's own state by 0.37 eV at +2. Since the first supercell's size can decide between close structures, two more of them, at charges of 0 and −2, were relaxed in r²SCAN in a larger one too. No clearly lower state came of that.", "Only its likeliest places and some random ones were calculated, so a lower one may have been missed.", "A guest that takes a host atom's site, and leaves that atom between the others, can count as this defect too, but the search often misses such forms. The values aren't compared with those of the two as separate defects, which may cost less.", "Only the nearest neighbours are listed, so longer bonds may be left out.", "Every value leaves out spin–orbit coupling, which in r²SCAN narrows the host's gap by 0.07 eV (25%). It is strong in the 5d shell of Pt, so any level or spin that involves that shell is less sure.", "The host was relaxed with its symmetry kept. On a coarser k-mesh that both codes took, VASP's gap with the supercell's PAW files differs from our DFT code's in HSE06 by −0.002 eV (−0.3%), and in DD-RSH-CAM by −0.002 eV (−0.4%).", "DD-RSH-CAM's share of exact exchange comes from the electronic permittivity in r²SCAN, and wasn't made self-consistent. Fitted to the screening in the random-phase approximation on r²SCAN's bands, its inverse range is 1.54 Å⁻¹.", "The search can still miss a lower structure. In 91 settled defects of a random sample, twelve further random starting structures at each charge that they held lowered the least energy at some Fermi level by over 0.1 eV in 11, in r²SCAN's first supercell. The median of those falls was 0.4 eV (17% of the gap), and the largest 1.9 eV. Counting unstable charges too, 27 of 424 states fell by over 0.1 eV. This record's search had one more round than was tested there, and how often that still misses a structure wasn't measured.", "At a charge of +2, the search's last stage replaced its earlier state, for a gain of under 0.5 eV. That earlier state could still be the lower in a larger supercell or a hybrid.", "To scale any error here, 0.1 eV is 13% of this crystal's gap in HSE06. The tests and other runs of ours that the methods' notes cite mostly used earlier builds of the programs."], "on r²SCAN": ["Aligned by the mean electrostatic potential, HSE06's valence-band top lies 0.31 eV below r²SCAN's, and its conduction-band bottom 0.14 eV above r²SCAN's, whose gap is 0.29 eV with the supercell's settings. Unless it is said below, a deep level stays put while those edges move, so its depth changes by that edge's shift.", "With r²SCAN, VASP also relaxed the states that are stable or nearly so in a larger supercell, of 160 atoms whose images lie 14.1 Å apart, and corrected them likewise. That changed their energies by −0.06 eV at +3, +0.02 eV at +2, −0.09 eV at +1, −0.10 eV at 0, −0.06 eV at −1 and −0.06 eV at −2. In that cell they and the perfect crystal were last relaxed with four k-points in place of one, which by itself changed their energies by up to 0.03 eV, except that a state with a trapped or a widely spread carrier kept one, and takes that change from a state without it. The results include those changes, while the structures and the relaxation that follows a capture are the first cell's. Any other charge takes the change of the nearest one that was repeated. Counting from the valence-band top, the first cell alone gave (+2/+1) at 0.03 eV; (+1/0) at 0.34 eV; (0/−1) at 0.43 eV; (−1/−2) at 0.55 eV. A still larger cell might move the formation energy by up to as much again, either way.", "Where one more hole or electron leaves the structure and the other spins much as they were, the number of such carriers that are taken to move with their band edge grows by at most one, and beyond the stable charges it doesn't fall. ", "At a charge of +1, with one unpaired electron and 54% of the atoms' spin on four Ru, it has 3 Si at 2.18 Å and 3 Ru at 2.45 to 2.62 Å, and one Si atom has moved 0.8 Å away from it. At a charge of 0, it has 3 Si at 2.18 Å and 2 Ru at 2.43 to 2.63 Å. At a charge of −1, with one unpaired electron and 48% of the atoms' spin on four Ru, it has 3 Si at 2.18 Å and 2 Ru at 2.43 to 2.65 Å. At a charge of −2, it has 3 Si at 2.17 Å and 2 Ru at 2.45 to 2.65 Å.", "At a charge of +2 it or the atoms near it can rearrange, but the best such structure that was found misses being stable by 0.07 eV where it comes nearest: it has 3 Si at 2.16 to 2.26 Å and 3 Ru at 2.45 to 2.62 Å, and one Si atom has moved 1.2 Å away from it.", "From its element at 0 K, whatever else that would form, it costs 0.54 eV less.", "At a charge of +1 the defect can capture an electron from the conduction-band bottom, which frees 0.41 eV. The atoms then move, by 3.6 amu^½ Å in mass-weighted distance. Any error in HSE06's gap passes into these energies. With the atoms held, the captured electron's level lies near its band as the supercell's own run has that, which needn't be at the edge from which these energies count. So it may be mixed with that band's states, which would weaken the forces, and the relaxation energy, the phonons' energy, the Huang–Rhys factor, the barrier and any emission aren't settled. This isn't the light of a transition within Pt's own d or f shells, which wasn't calculated. In our tests of an earlier version of this method in GaN, emission peaks were 0.15 to 0.9 eV too low, or 4 to 26% of its gap.", "Where Pt has a partly filled d or f shell, its levels are less sure, since r²SCAN misplaces such a shell. The spin isn't settled, since in the first supercell, with two unpaired electrons the charge of 0 lies only about 0.01 eV higher than with none. That near the conduction-band bottom, and at so high a charge, (−1/−2) may not lie in the gap at all, given the error of the correction for the cell's size.", "At a charge of +4 and +3, where it isn't stable, the last carriers may be the band's own, which only so small a cell holds near the defect. The charges 0 and −1 are stable by 0.07 eV at most, which is within this method's error, so they may not all be stable.", "The chemical potentials rest on energies at 0 K in r²SCAN, by our DFT code, of the elements, the host and any competing phases, each relaxed within its symmetry and searched for lower magnetic states in small cells. Those phases were picked from lists of known and predicted crystals by earlier calculations and learned potentials' estimates, so one may have been missed. Unmeasured cells that seem to be only the host with a little of the guest weren't counted.", "The potentials depend on a compound of which our lists have no measured structure. If it isn't really so stable, the defect would usually cost less."], "on HSE06": ["Our DFT code then relaxed the perfect cell and ten of the defect's structures in HSE06, on the same lattice. The perfect cell's atoms moved by up to 0.02 Å, which gained 0.09 eV, and the defect's structures were given the same moves beforehand. The valence-band top and the gap of 0.74 eV are HSE06's by our DFT code for the crystal's own cell, whose atoms were relaxed likewise, but on a k-mesh and with its symmetry kept. That hardly changed the gap.", "A charge of +3 isn't counted, since its last carriers may belong to the host, and stay near the defect only in so small a cell. But it may be a real state of the defect.", "At each structure's end our DFT code searched for a lower electronic state, with the net spin free. The atoms were held in that search, so it can miss a state that is lower only once they have moved. For the states that count it found none more than 0.03 eV lower.", "With r²SCAN, VASP also relaxed the states that are stable or nearly so in a larger supercell, of 160 atoms whose images lie 14.1 Å apart, and corrected them likewise. That changed their energies by −0.06 eV at +3, +0.02 eV at +2, −0.09 eV at +1, −0.10 eV at 0, −0.06 eV at −1 and −0.06 eV at −2. In that cell they and the perfect crystal were last relaxed with four k-points in place of one, which by itself changed their energies by up to 0.03 eV, except that a state with a trapped or a widely spread carrier kept one, and takes that change from a state without it. HSE06 wasn't run in that cell, and its energies at those charges are given the same changes. Any other charge takes the change of the nearest one that was repeated.", "As the Fermi level rises through the gap, the defect's charge seems to go from +3 to +1, then 0, then −1, then −2. (+3/+1) isn't settled, and came out 0.01 eV above the valence-band top and 0.74 eV below the conduction-band bottom. It takes more than one electron at once, but there the charge +2 lies 0.03 eV higher, so near that a negative U isn't shown. (+1/0) lies 0.14 eV above the valence-band top and 0.60 eV below the conduction-band bottom. (0/−1) lies 0.35 eV above the valence-band top and 0.39 eV below the conduction-band bottom. (−1/−2) lies 0.47 eV above the valence-band top and 0.27 eV below the conduction-band bottom.", "Counting from the valence-band top, the study from r²SCAN's energies, in the same gap, has (+1/0) at 0.33 eV; (0/−1) at 0.46 eV; (−1/−2) at 0.56 eV.", "At a charge of +3, with one unpaired electron and 54% of the atoms' spin on four Ru and one Pt, it has 3 Si at 2.18 to 2.22 Å and 3 Ru at 2.41 to 2.61 Å, and one Si atom has moved 0.8 Å away from it. At a charge of +1, with one unpaired electron and 54% of the atoms' spin on four Ru, it has 3 Si at 2.16 to 2.19 Å and 3 Ru at 2.43 to 2.62 Å, and one Si atom has moved 0.8 Å away from it. At a charge of 0, it has 3 Si at 2.17 Å and 1 Ru at 2.41 Å. At a charge of −1, with one unpaired electron and 56% of the atoms' spin on three Ru, it has 3 Si at 2.17 Å and 1 Ru at 2.43 Å. At a charge of −2, it has 3 Si at 2.17 Å and 1 Ru at 2.46 Å.", "The defect's own relaxation in HSE06 gained 0.08 eV at +4, 0.09 eV at +3, 0.15 eV at +2, 0.14 eV at +1, 0.23 eV at 0, 0.08 eV at −1 and 0.05 eV at −2.", "At a charge of 0 the defect can capture an electron from the conduction-band bottom, which frees 0.39 eV. The atoms then move, by 1.6 amu^½ Å in mass-weighted distance, and give 0.08 eV to phonons, so the emission peaks at 0.31 eV. They relax too little within the cell for the phonons' energy to be told from noise, but by a classical estimate the band is 0.15 eV wide at half its height at 300 K. As it came, that energy is 31 meV, for a Huang–Rhys factor of 2.6, which is only for information. The two states' parabolas cross 0.30 eV up, which is the classical barrier to capture without light. Any error in HSE06's gap passes into these energies. This isn't the light of a transition within Pt's own d or f shells, which wasn't calculated. With so little relaxation the barrier can't be told from noise either. This hybrid's light, as it's calculated here, wasn't checked against measurement.", "Where Pt has a partly filled d or f shell, its levels are less sure, since its starting structures and spins come from semilocal functionals, and a hybrid too can misplace such a shell. That near the valence-band top, and at so high a charge, (+3/+1) may not lie in the gap at all, given the error of the correction for the cell's size. That near the conduction-band bottom, and at so high a charge, (−1/−2) may not lie in the gap at all, given the error of the correction for the cell's size.", "The charges 0 and −1 are stable by 0.10 eV at most, which is within this method's error, so they may not all be stable."], "on DD-RSH-CAM": ["Our DFT code then relaxed the perfect cell and ten of the defect's structures in DD-RSH-CAM, on the same lattice. The perfect cell's atoms moved by up to 0.01 Å, which gained 0.03 eV, and the defect's structures were given the same moves beforehand. The valence-band top and the gap of 0.47 eV are DD-RSH-CAM's by our DFT code for the crystal's own cell, whose atoms were relaxed likewise, but on a k-mesh and with its symmetry kept. That hardly changed the gap. DD-RSH-CAM's share of exact exchange falls from 100% at short range to 3% at long range, which is the inverse of the crystal's electronic permittivity, and is half way between at 0.3 Å. Where a band edge is made of d levels whose shell isn't full, DD-RSH-CAM's gap can be far too wide: by 1 to 3 eV in the monoxides from MnO to NiO (Liu et al., 2020, J. Phys.: Condens. Matter 32, 015502). In our tests it is 0.7 eV too wide in TiO₂, whose shell is empty, and in LiCoO₂, whose cobalt has no moment, it is 6.5 eV where HSE06 gives 4.2.", "At each structure's end our DFT code searched for a lower electronic state, with the net spin free. The atoms were held in that search, so it can miss a state that is lower only once they have moved. For the states that count it found none more than 0.03 eV lower.", "With r²SCAN, VASP also relaxed the states that are stable or nearly so in a larger supercell, of 160 atoms whose images lie 14.1 Å apart, and corrected them likewise. That changed their energies by −0.06 eV at +3, +0.02 eV at +2, −0.09 eV at +1, −0.10 eV at 0, −0.06 eV at −1 and −0.06 eV at −2. In that cell they and the perfect crystal were last relaxed with four k-points in place of one, which by itself changed their energies by up to 0.03 eV, except that a state with a trapped or a widely spread carrier kept one, and takes that change from a state without it. DD-RSH-CAM wasn't run in that cell, and its energies at those charges are given the same changes. Any other charge takes the change of the nearest one that was repeated.", "As the Fermi level rises through the gap, the defect's charge goes from +1 to 0, then −1, then −2. (+1/0) lies 0.03 eV above the valence-band top and 0.44 eV below the conduction-band bottom. (0/−1) lies 0.18 eV above the valence-band top and 0.28 eV below the conduction-band bottom. (−1/−2) lies 0.29 eV above the valence-band top and 0.18 eV below the conduction-band bottom.", "Counting from the valence-band top, the study from r²SCAN's energies, in HSE06's gap of 0.7 eV, has (+1/0) at 0.33 eV; (0/−1) at 0.46 eV; (−1/−2) at 0.56 eV. That puts (+1/0) 0.41 eV, (0/−1) 0.28 eV and (−1/−2) 0.18 eV below HSE06's conduction-band bottom.", "At a charge of +1, with one unpaired electron and 75% of the atoms' spin on six Ru, it has 3 Si at 2.17 to 2.20 Å and 3 Ru at 2.46 to 2.62 Å, and one Si atom has moved 0.8 Å away from it. At a charge of 0, it has 3 Si at 2.18 Å and 2 Ru at 2.41 to 2.64 Å. At a charge of −1, with one unpaired electron and 57% of the atoms' spin on three Ru, it has 3 Si at 2.18 Å and 2 Ru at 2.43 to 2.65 Å. At a charge of −2, it has 3 Si at 2.17 Å and 1 Ru at 2.47 Å.", "The defect's own relaxation in DD-RSH-CAM gained 0.03 eV at +4, 0.04 eV at +3, 0.04 eV at +2, 0.05 eV at +1, 0.12 eV at 0, 0.05 eV at −1 and 0.03 eV at −2.", "At a charge of 0 the defect can capture an electron from the conduction-band bottom, which frees 0.28 eV. The atoms then move, by 1.6 amu^½ Å in mass-weighted distance. Any error in DD-RSH-CAM's gap passes into these energies. With the atoms held, the captured electron's level lies near its band as the supercell's own run has that, which needn't be at the edge from which these energies count. So it may be mixed with that band's states, which would weaken the forces, and the relaxation energy, the phonons' energy, the Huang–Rhys factor, the barrier and any emission aren't settled. This isn't the light of a transition within Pt's own d or f shells, which wasn't calculated. This hybrid's light, as it's calculated here, wasn't checked against measurement.", "Where Pt has a partly filled d or f shell, its levels are less sure, since its starting structures and spins come from semilocal functionals, and a hybrid too can misplace such a shell. That near the conduction-band bottom, and at so high a charge, (−1/−2) may not lie in the gap at all, given the error of the correction for the cell's size.", "The charges 0 and −1 are stable by 0.07 eV at most, which is within this method's error, so they may not all be stable. The level (+1/0) lies so near the valence-band top that the charge +1 may not be stable."]}, "run_times": ["HSE06 single point, with a search for lower states, in our DFT code, 2 runs (72 to 73 atoms): 328 to 773 s each on 8 vCPUs (AMD EPYC, Intel Xeon).", "HSE06 relaxation, with a search for lower states, in our DFT code, 11 runs (72 to 73 atoms): 187 to 9,997 s each on 8 vCPUs (AMD EPYC, Intel Xeon).", "HSE06 band edges of the host in our DFT code (8 atoms): 9 s on 16 vCPUs (AMD EPYC).", "HSE06 relaxation of the host's own cell in our DFT code (8 atoms): 15 s on 8 vCPUs (AMD EPYC).", "HSE06 band edges of the host in our DFT code (8 atoms): 16 s on 8 vCPUs (Intel Xeon).", "DD-RSH-CAM single point, with a search for lower states, in our DFT code, 2 runs (72 to 73 atoms): 441 to 724 s each on 8 vCPUs (AMD EPYC, Intel Xeon).", "DD-RSH-CAM relaxation, with a search for lower states, in our DFT code, 11 runs (72 to 73 atoms): 166 to 9,491 s each on 8 vCPUs (AMD EPYC, Intel Xeon).", "DD-RSH-CAM band edges of the host in our DFT code (8 atoms): 11 s on 16 vCPUs (AMD EPYC).", "DD-RSH-CAM relaxation of the host's own cell in our DFT code (8 atoms): 20 s on 8 vCPUs (AMD EPYC).", "DD-RSH-CAM band edges of the host in our DFT code (8 atoms): 23 s on 8 vCPUs (AMD EPYC).", "HSE06 single point of a reference in our DFT code (1 atoms): 29 s on 8 vCPUs (Intel Xeon).", "r²SCAN single point, with a search for lower states, in our DFT code, 5 runs (72 to 73 atoms): 243 to 762 s each on 8 vCPUs (Intel Xeon).", "r²SCAN single point of a reference in our DFT code (1 atoms): 3 s on 8 vCPUs (AMD EPYC)."]}